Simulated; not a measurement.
{"formula": "RbLi(NH2)2", "space_group": "Pnma", "property": "band gap under pressure", "method": {"name": "r²SCAN+rVV10, from cells of slightly less and more volume with the shape and atoms relaxed, at 0 K", "program": "dft", "known_error": "In our tests of r²SCAN on nine mostly stiff crystals without moments, the gap's dE/d ln V was on average 1.0 eV from the measured one and its dE/dP 7 meV per GPa, though a soft crystal's error per GPa can be many times that."}, "notes": ["Its molecules, chains or layers are only weakly bound to one another, so the modulus, and any slope per GPa, is rough.", "The remaining notes are on the crystal's structure and ground state.", "The gap in r²SCAN+rVV10 is typically 20 to 30% too narrow, by our tests."], "structure": {"cell": {"a": 7.62, "b": 3.788, "c": 11.358}, "sites": [["Rb", "4c", 0.1282, 0.25, 0.2412], ["Li", "4c", 0.3837, 0.25, 0.5004], ["N", "4c", 0.1158, 0.25, 0.9092], ["N", "4c", 0.1564, 0.25, 0.6087], ["H", "4c", 0.1247, 0.25, 0.8193], ["H", "4c", 0.2442, 0.25, 0.9354], ["H", "8d", 0.092, 0.0418, 0.5707]], "relaxed_in": "r²SCAN+rVV10", "starting_structure": "a calculated one from the Materials Project"}, "values": {"gap_slope_with_pressure_meV_per_GPa": 160, "gap_slope_with_log_volume_eV": -3.96, "least_direct_gap_slope_with_log_volume_eV": -3.96, "hydrostatic_bulk_modulus_GPa": 24.8}, "ground_state": {"method": "r²SCAN+rVV10", "program": "dft", "energy_above_hull_meV_per_atom": 0, "band_gap_eV": 3.17, "magnetic_order": "none"}, "notes_on_the_results": {"notes": ["With 2% less and more volume (steps of 0.02 in ln V), and the shape and atoms relaxed, the pressure changes by +0.52 and −0.47 GPa, which is a bulk modulus of 24.8 GPa. Each 1% of volume changes a by 0.42%, b by 0.25% and c by 0.33%.", "The r²SCAN+rVV10 gap changes by +80 meV when squeezed and by −78 meV when stretched, so dE/d ln V is −3.96 eV and dE/dP is 159.5 meV per GPa.", "The gap stays direct, so the least direct gap has nearly the same slope."]}, "run_times": {"this_property": ["r²SCAN+rVV10 relaxation in a fixed cell, 8 runs (32 atoms, 120 k-points): from 14 s (3 steps) to 20 s (4 steps) on 16 vCPUs (AMD EPYC), summing to 2.1 min.", "r²SCAN+rVV10 single point with band energies, 3 runs (32 atoms, bands at 39 k-points): from 8 s (36 k-points) to 8 s (24 k-points) on 16 vCPUs (AMD EPYC), summing to 24 s.", "Together these used 41 vCPU-minutes."]}}